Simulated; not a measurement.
{"formula": "Rb4Mg3VF12", "space_group": "Im-3m", "property": "Bader charges", "method": {"name": "r²SCAN+U (U = 1 eV on V), with Bader's analysis of the density", "program": "our DFT code", "known_error": "In our tests on over 100 crystals, our DFT code's and VASP's mean charges of an element differed by 0.01 e in the median, and by about 0.3 e at most, in perchlorates, where our DFT code's match a calculation with all the electrons."}, "notes": ["A Bader charge is not an oxidation state: in a salt it's usually smaller, and in an alloy it also counts how the atoms share the space.", "Our own script averages the atoms' charges, and gives any maximum of the density on a bond between two like atoms of a non-metal or metalloid to those atoms.", "The remaining notes are on the crystal's structure and ground state.", "In our tests on five chlorides and bromides, the gap in r²SCAN with a U was up to 1.5 eV too narrow. We have tested no fluoride, whose gap may be several eV too narrow.", "r²SCAN+U can choose the wrong magnetic order, or give one to a crystal that really has none."], "caution": "The crystal's structure or ground state is in some doubt; see the notes after the results.", "structure": {"cell": {"a": 8.18}, "sites": [["Rb", "8c", 0.25, 0.25, 0.25], ["Mg", "6b", 0, 0.5, 0.5], ["V", "2a", 0, 0, 0], ["F", "12d", 0.25, 0, 0.5], ["F", "12e", 0.2566, 0, 0]], "relaxed_in": "r²SCAN+U (U = 1 eV on V)", "starting_structure": "a calculated one from the Alexandria database"}, "values": {"mean_charges_e": {"Rb": 0.89, "Mg": 1.8, "V": 1.62, "F": -0.88}, "mean_basin_volumes_Å3": {"Rb": 21.2, "Mg": 4.6, "V": 10.1, "F": 13.8}}, "ground_state": {"method": "r²SCAN+U", "program": "our DFT code", "energy_above_hull_meV_per_atom": 1, "magnetic_order": "ferromagnetic", "kind_of_order_is_decided_in_this_method": false}, "notes_on_the_results": {"notes": ["The remaining notes are on the crystal's structure and ground state.", "The magnetic order is undecided, since the lowest states are too close to rank with confidence. The spins lie 7.1 Å or more apart and hardly couple, so they would be paramagnetic at all but the lowest temperatures.", "The gap depends on the order: in r²SCAN+U and on the same k-points, another state, with opposed spins and no net moment, has a gap that is 0.09 eV wider."]}, "run_times": {"this_property": ["Our DFT code, r²SCAN+U single point with Bader charges (20 atoms, 6×6×6 k-mesh, spin-polarised): 51 s on 4 vCPUs (Intel Xeon)."]}}